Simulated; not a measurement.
{"formula": "Pd5Bi6", "space_group": "Immm", "property": "orbital make-up of the electronic states", "method": {"name": "r²SCAN, with Löwdin's projections of the states", "program": "our DFT code", "known_error": "In our tests on 61 crystals, our DFT code and VASP agreed within 0.05 eV on a centre and 1 point on a share nine times in ten, but another choice of orbitals often changes a share by 10 to 60% of itself, and typically moves a centre by 0.1 eV, or by 0.3 for an early metal's d and 0.7 for a metal's p."}, "notes": ["Our DFT code projects the states on free atoms' orbitals, made orthogonal by Löwdin's method, and our own script averages over energy, so counts and shares are approximate.", "A shell's centre is the mean energy of the middle 80% of its filled states, over all its element's atoms, and its marks are the means around their 10% and 90% points. Its count includes its share of the bonds, so a formally empty shell has one too.", "Energies are from the Fermi level, and states are counted down to −12 eV, or −17 for Bi 6s and Bi 6p. A shell may have gaps between its marks, so its centre is a mean and needn't be a level. Weight in a distant band can pull a mark far out, and the centre too.", "Densities of states are of both spins, and are converged to about 5%, except beside narrow peaks and in dips. Those at the Fermi level are averaged over about 0.1 eV, so beside a steep edge they take in its tail.", "The rest of the states lies in shells that aren't named, such as most elements' outer s, or in no orbital, as between the atoms. Most metals' empty p shells aren't projected on, so their neighbours' counts and shares take in part of that weight.", "These states are calculated without spin–orbit coupling, which would split Bi 6p."], "values": {"filled_shells": {"Pd 4d": {"electrons_per_atom": 9.4, "centre_eV": -2.84, "lower_mark_eV": -4.3, "upper_mark_eV": -1.5}, "Bi 6s": {"electrons_per_atom": 1.9, "centre_eV": -10.76, "lower_mark_eV": -12.5, "upper_mark_eV": -3.4}, "Bi 6p": {"electrons_per_atom": 3.0, "centre_eV": -3.35, "lower_mark_eV": -6.4, "upper_mark_eV": -0.6}}, "states_at_the_fermi_level_per_eV_per_atom": 0.42, "mean_states_per_eV_per_atom_in_ranges_from_the_fermi_level": {"−1.5 to 0 eV": 0.62, "−0.3 to 0 eV": 0.44, "0 to 0.3 eV": 0.37, "0 to 1.5 eV": 0.34}, "shares_at_the_fermi_level_percent": {"Bi 6p": 61, "Pd 4d": 26, "Bi 6s": 6, "the rest": 6}, "states_at_the_fermi_level_per_eV_per_atom_of_its_element": {"Pd 4d": 0.24, "Bi 6s": 0.048, "Bi 6p": 0.47}}, "structure": {"cell": {"a": 4.829, "b": 6.934, "c": 15.026}, "sites": [["Pd", "2a", 0, 0, 0], ["Pd", "4i", 0, 0, 0.3155], ["Pd", "4j", 0.5, 0, 0.1704], ["Bi", "4h", 0, 0.2561, 0.5], ["Bi", "8l", 0, 0.2518, 0.1637]], "relaxed_in": "r²SCAN", "starting_structure": "a calculated one from the Alexandria database"}, "ground_state": {"method": "r²SCAN", "program": "our DFT code", "energy_above_hull_meV_per_atom": 114, "magnetic_order": "none"}, "notes_on_the_results": {"notes": ["Within 1.5 eV of the Fermi level the density of states, per eV and atom and averaged over about 0.1 eV, is highest (1.24) at the lower end of that range. Within 1.5 eV of the Fermi level it is lowest (0.26) at +0.75 eV."]}, "run_times": {"this_property": ["Our DFT code, r²SCAN single point with density of states (11 atoms, 8×8×8 k-mesh, 14×14×14 k-mesh for the density of states): 74 s on 16 vCPUs (Intel Xeon)."]}}